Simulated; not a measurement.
{"formula": "GdCoOsSi2", "space_group": "I-4m2", "property": "band gap", "method": {"name": "HSE06, without phonons or spin–orbit coupling", "program": "dft", "known_error": "In our tests HSE06 closed several narrow gaps, of up to 0.3 eV, and an optical one of 0.75 eV. A zero can also be false where the real crystal has a lower symmetry."}, "notes": ["The remaining notes are on the crystal's structure and ground state.", "r²SCAN can choose the wrong magnetic order in a metal."], "caution": "Some of these results are doubtful; see the notes after them.", "structure": {"cell": {"a": 4.025, "c": 9.791}, "sites": [["Gd", "2a", 0, 0, 0], ["Co", "2c", 0, 0.5, 0.25], ["Os", "2d", 0, 0.5, 0.75], ["Si", "4e", 0, 0, 0.3706]], "relaxed_in": "r²SCAN", "starting_structure": "a calculated one from the Open Quantum Materials Database"}, "values": {"band_gap_eV": 0.0}, "ground_state": {"method": "r²SCAN", "program": "dft", "energy_above_hull_meV_per_atom": 0, "band_gap_eV": 0.0, "band_gap_with_spin_orbit_eV": 0.0, "magnetic_order": "antiferromagnetic", "kind_of_order_is_decided_in_this_method": false}, "notes_on_the_results": {"notes": ["The moments change markedly in HSE06: one on Co is 1.10 μB, against 0.12 μB in r²SCAN.", "In a metal a hybrid usually overstates the moments of d electrons, so the larger moment needn't be the right one.", "The remaining notes are on the crystal's structure and ground state.", "The magnetic order is undecided, since the lowest states are too close to rank with confidence."]}, "run_times": {"this_property": ["HSE06 single point with band energies, 2 runs (10 atoms, 135 k-points, bands at 11 k-points, spin-polarised): 1.8 to 2.2 min each on 16 vCPUs (Intel Xeon).", "PBEsol+U single point, 2 runs (10 atoms, 25 k-points, spin-polarised): 5 to 7 s each on 4 vCPUs (AMD EPYC).", "PBEsol+U search for the lowest filling of the orbitals (10 atoms, 25 k-points, spin-polarised, light settings): 20 s on 4 vCPUs (AMD EPYC).", "Together these used 65 vCPU-minutes."]}}